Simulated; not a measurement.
{"formula": "Ti6MoCo5", "space_group": "Immm", "property": "electric field gradients and quadrupole couplings", "method": {"name": "r²SCAN", "program": "dft", "known_error": "In our tests on 74 crystals, none a known magnet or with a U, 83 quadrupole couplings lay typically 10% from the measured ones, but small ones can be far off, and in four salts with nearly degenerate d orbitals Fe's Mössbauer splittings were mostly 1.6 to 3 times too large."}, "notes": ["The gradients are for atoms at rest. Vzz is the tensor's principal value of largest size. A coupling is the size of eQVzz/h, for the isotope's tabulated quadrupole moment Q (Stone, IAEA, INDC(NDS)-0833, 2021). A site's number counts its element's sites in the structure's order.", "The gradients are those of the magnetic state, whose order, uneven filling of the orbitals or slight distortion can give a site a gradient or an asymmetry that the structure's symmetry forbids. Where it makes a site's atoms differ, the largest is given. An NQR line leaves out the hyperfine field of that order, which would split it.", "The remaining notes are on the crystal's structure and ground state.", "r²SCAN puts the magnetic metals Cr, Fe and Co too low in energy beside many of their compounds, so one that has been made can seem unstable, most of all where that element is among its competing phases.", "r²SCAN can give a metal moments that are too large, or that the real one lacks, and can choose the wrong order."], "caution": "Some of these results are doubtful; see the notes after them.", "values": {"sites": {"Ti1": {"Vzz_1e21_V_per_m2": -0.96, "asymmetry": 0.24, "isotope": "49Ti", "quadrupole_coupling_size_MHz": 5.71, "highest_NQR_line_MHz": 1.22}, "Ti2": {"Vzz_1e21_V_per_m2": -1.0, "asymmetry": 0.02, "isotope": "49Ti", "quadrupole_coupling_size_MHz": 5.99, "highest_NQR_line_MHz": 1.28}, "Mo": {"Vzz_1e21_V_per_m2": 1.36, "asymmetry": 0.29, "isotope": "95Mo", "quadrupole_coupling_size_MHz": 0.723, "highest_NQR_line_MHz": 0.214}, "Co1": {"Vzz_1e21_V_per_m2": -3.85, "asymmetry": 0.02, "Vzz_axis": "along b", "isotope": "59Co", "quadrupole_coupling_size_MHz": 39.0, "highest_NQR_line_MHz": 8.37}, "Co2": {"Vzz_1e21_V_per_m2": 2.06, "asymmetry": 0.09, "Vzz_axis": "along b", "isotope": "59Co", "quadrupole_coupling_size_MHz": 20.9, "highest_NQR_line_MHz": 4.47}, "Co3": {"Vzz_1e21_V_per_m2": -0.26, "asymmetry": 0.69, "Vzz_axis": "along a", "isotope": "59Co", "quadrupole_coupling_size_MHz": 2.67, "highest_NQR_line_MHz": 0.543}}}, "structure": {"cell": {"a": 4.263, "b": 6.022, "c": 12.788}, "sites": [["Ti", "4g", 0, 0.2533, 0], ["Ti", "8l", 0, 0.2486, 0.332], ["Mo", "2b", 0, 0.5, 0.5], ["Co", "2c", 0.5, 0.5, 0], ["Co", "4i", 0, 0, 0.1687], ["Co", "4j", 0.5, 0, 0.3318]], "relaxed_in": "r²SCAN", "starting_structure": "a calculated one from the Alexandria database"}, "ground_state": {"method": "r²SCAN", "program": "dft", "energy_above_hull_meV_per_atom": 10, "magnetic_order": "ferromagnetic"}, "notes_on_the_results": {"notes": ["By Löwdin's projections, Co1's d orbitals hold 7.82 electrons, and dxy + dx²−y² − (dxz + dyz)/2 − dz² is −0.04, with z along the axis of Vzz; Co2's d orbitals hold 7.81 electrons, and dxy + dx²−y² − (dxz + dyz)/2 − dz² is +0.02, with z along the axis of Vzz; Co3's d orbitals hold 7.80 electrons, and dxy + dx²−y² − (dxz + dyz)/2 − dz² is 0.00, with z along the axis of Vzz. These counts move charge from anions to cations, so they compare only between sites with like neighbours, and to about 0.03 electron. A positive imbalance makes Vzz more positive, but uneven p orbitals, which aren't counted, often outweigh it.", "At Ti1, Ti2 and Mo, a coarser mesh of k-points may change the gradient by up to a quarter, or by 0.04 × 10²¹ V/m² where it is small."]}, "run_times": {"this_property": ["r²SCAN single point with electric field gradients, 2 runs (12 atoms, spin-polarised): 56 s (540 k-points) and 91 s (1,125 k-points) on 16 vCPUs (AMD EPYC).", "r²SCAN single point (12 atoms, 540 k-points, spin-polarised): 60 s on 16 vCPUs (AMD EPYC).", "Together these used 55 vCPU-minutes."]}}